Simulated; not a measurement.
{"formula": "Pd8Pt2In", "space_group": "C2/m", "property": "Bader charges", "method": {"name": "r²SCAN, with Bader's analysis of the density", "program": "our DFT code", "known_error": "In our tests on over 100 crystals, our DFT code's and VASP's mean charges of an element differed by 0.01 e in the median, and by about 0.3 e at most, in perchlorates, where our DFT code's match a calculation with all the electrons."}, "notes": ["Sites are numbered by element in the order of the structure's list, and are given only where an element's atoms differ by 0.05 e or more.", "A Bader charge is not an oxidation state: in a salt it's usually smaller, and in an alloy it also counts how the atoms share the space.", "Our own script averages the atoms' charges, and gives any maximum of the density on a bond between two like atoms of a non-metal or metalloid to those atoms.", "Electrons between the atoms, as in an electride, count as an atom's unless the density has a maximum there.", "The values leave out spin–orbit coupling."], "values": {"mean_charges_e": {"Pd": -0.07, "Pt": -0.18, "In": 0.89}, "charges_of_unlike_sites_e": {"Pd1": -0.03, "Pd2": -0.03, "Pd3": -0.09, "Pd4": -0.12}, "mean_basin_volumes_Å3": {"Pd": 15.1, "Pt": 16.8, "In": 14.0}}, "structure": {"cell": {"a": 14.236, "b": 3.948, "c": 6.203, "beta": 104.89}, "sites": [["Pd", "4i", 0.0913, 0, 0.454], ["Pd", "4i", 0.1832, 0, 0.9085], ["Pd", "4i", 0.3632, 0, 0.8181], ["Pd", "4i", 0.4539, 0, 0.274], ["Pt", "4i", 0.274, 0, 0.3674], ["In", "2a", 0, 0, 0]], "relaxed_in": "r²SCAN", "starting_structure": "a calculated one from the Alexandria database"}, "ground_state": {"method": "r²SCAN", "program": "our DFT code", "energy_above_hull_meV_per_atom": 5, "magnetic_order": "none"}, "run_times": {"this_property": ["Our DFT code, r²SCAN single point with Bader charges (11 atoms, 600 k-points): 23 s on 16 vCPUs (AMD EPYC)."]}}